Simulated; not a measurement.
{"formula": "SmNbO4", "space_group": "I4_1/a", "property": "relaxed structure and ground state", "method": {"name": "RPBE", "program": "our DFT code", "in_general": "The crystal is relaxed with density functional theory in our DFT code, a plane-wave PAW code, using RPBE, a GGA functional, with spin. DFT starts from a learned potential's guess (PET-MAD or PET-OMat) where that lies near the starting structure, and from the starting structure too where the guess goes far. A few collinear magnetic orders are tried wherever a moment survives, and the relaxation keeps the starting symmetry unless such an order lowers it. All this is at 0 K, for perfectly ordered crystals, without zero-point energy, spin–orbit coupling, a Hubbard U or long-range dispersion forces.", "caveats": ["Holding 4f in the core can leave false steps in formation energy against La and Lu, which keep it in the valence. We haven't measured them in RPBE. A frozen 4f shell overstates the lanthanides' contraction. In our r²SCAN tests against measured cells, insulators' volumes were typically 2% too large with Pr or Nd and 1 to 2% too small with Dy to Tm, against 0.5% too large with Y, La or Lu.", "Our PAW files hold the 4f electrons of Sm in the core, as those of a trivalent ion, so its 4f moments and levels are left out unless a method treats that shell by name."]}, "notes": ["Sm is calculated as trivalent, with its 4f electrons held in the core, so their moment and levels are left out. Its PAW file is pslibrary's, regenerated by Quantum ESPRESSO 7.5's atomic code with an added f projector that was set by agreement with VASP.", "Holding 4f in the core can leave false steps in formation energy against La and Lu, which keep it in the valence. We haven't measured them in RPBE. A frozen 4f shell overstates the lanthanides' contraction. In our r²SCAN tests against measured cells, insulators' volumes were typically 2% too large with Pr or Nd and 1 to 2% too small with Dy to Tm, against 0.5% too large with Y, La or Lu."], "structure": {"origin_choice": 2, "cell": {"a": 5.361, "c": 11.545}, "sites": [["Sm", "4a", 0, 0.25, 0.125], ["Nb", "4b", 0, 0.25, 0.625], ["O", "16f", 0.1629, 0.0011, 0.2898]], "relaxed_in": "RPBE", "starting_structure": "a calculated one from the Materials Project", "before_relaxation": {"space_group": "C2/c", "cell": {"a": 7.21, "b": 11.226, "c": 5.167, "beta": 131.41}, "sites": [["Sm", "4e", 0, 0.1289, 0.25], ["Nb", "4e", 0, 0.606, 0.25], ["O", "8f", 0.1562, 0.2908, 0.6606], ["O", "8f", 0.2443, 0.4679, 0.1991]]}}, "values": {"volume_Å3_per_atom": 13.82, "density_g_per_cm3": 6.15, "formation_energy_eV_per_atom": -2.976, "band_gap_eV": 4.0, "least_direct_gap_eV": 4.08, "magnetic_order_without_4f_moments": "none"}, "notes_on_the_results": {"notes": ["Relaxed SmNbO₄: space group I4_1/a, 12 atoms in the primitive cell, 13.82 Å³ per atom, 6.15 g/cm³", "The crystal began in space group C2/c with 12 atoms in the primitive cell, and ended within 0.03 Å of this higher symmetry.", "Neighbours: Sm has 8 O (4 at 2.45 and 4 at 2.48 Å) [SmO₈ triangular dodecahedron]. Nb has 4 O at 1.88 Å [NbO₄ tetrahedron, angles 106 to 117°]. O has 1 Nb at 1.88 Å and 2 Sm at 2.45 and 2.48 Å. The shortest Sm–Nb distance is 3.79 Å, Sm–Sm 3.94 Å and Nb–Nb 3.94 Å.", "Formation energy: −2.976 eV per atom, from rhombohedral Sm (space group R-3m), bcc Nb (space group Im-3m) and O₂ molecules.", "Magnetism: no moments survive from a start with parallel spins. Sm's 4f moment is left out, since its 4f electrons are held in the core.", "Band gap (RPBE): 4.00 eV, indirect, from the zone-boundary point k = (0, 0, 1) to a point near k = (0.54, 0.42, 0.11). The least direct gap is 4.08 eV, at a point near k = (0, 0, 0.93). Here k is in the reciprocal axes of the conventional cell."]}, "run_times": {"this_calculation": ["The learned potential PET-OMat, first guess at the structure, which DFT may not use (12 atoms): 9 s on 4 vCPUs (AMD EPYC).", "Our DFT code, RPBE single point (12 atoms, 60 k-points, spin-polarised): 6 s on 4 vCPUs (AMD EPYC).", "Our DFT code, RPBE relaxation, 2 runs (12 atoms, 60 k-points): 13 s (5 steps) and 22 s (10 steps) on 4 vCPUs (AMD EPYC).", "Our DFT code, RPBE relaxation (12 atoms, 245 k-points, 2 steps): 5 s on 16 vCPUs (AMD EPYC).", "Our DFT code, RPBE single point with band energies, 3 runs (12 atoms, 60 k-points): from 5 s (bands at 50 k-points) to 8 s (bands at 125 k-points) on 4 vCPUs (AMD EPYC), summing to 18 s.", "Together these used 5.9 vCPU-minutes."]}}